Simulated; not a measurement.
{"film": "amorphous In₂O₃", "defect": "a proton", "series": "Protons in whole cells of amorphous In–Ga–Zn oxides, from film to film", "method": "Plane-wave PAW DFT in our DFT code, at the one k-point (¼, ¼, ¼) and at the film's own fixed lattice. r²SCAN found the structures, with the middle of a smooth cutoff at 330 eV in the searches and then at 540 eV. HSE06, DD-PBE0 and HISS are single points at those structures, at 510 eV. DD-PBE0 has 1/ε∞ = 0.243 of exact exchange, by the film's calculated ε∞, and HISS is a double range-separated hybrid. An even number of electrons was relaxed without spin, and then tested for a lower magnetic state in r²SCAN, but not in the hybrids. \"HSE06, relaxed\" has each structure converged again in HSE06. The search alone was at the k-point (½, ½, ½). A site is named by the metals about its O in the perfect film. The proton was relaxed from three starts on every O, and from more on the lower ones, with no anneal of the film. The hydride was relaxed in holes throughout the cell, and again about the lowest. A minimum or a hop wasn't kept if its atoms that move over 0.5 Å are 20 or more, and form a chain across the cell, and so join their own images. A glass can relax for good when it's disturbed. So at low or limiting minima the defect was undone and the film relaxed, and any gain of over 0.05 eV was added back there, and at each minimum that is nearer to that film than to the first. That test can miss a gain, so a low site may still owe some of its depth to one. It can also find a gain that a form hadn't taken, which puts that form too high. At −1, H was also searched throughout the cell as a hydroxyl beside two electrons that metals trap, mostly by drawing two metals together as the O between them made way. That search was at (¼, ¼, ¼), and passed over any form whose undoing left the glass itself lower. Each such form has its own correction for images. It had no hops, so how fast it arises is unknown. The table's energies are r²SCAN single points at 540 eV on the search's structures. An O's lowest minimum may also be one that the search for hops came upon, and the low sites were searched hardest. The cell's lowest were relaxed again at 540 eV. A linear fit of ours, of the hybrids' energies to interatomic distances, then picked any further minima of charge +1 that a hybrid might put under the lowest, and up to three of those were converged too. One was passed over if it lay in another relaxed film, or if its own or a neighbour's undoing showed a gain in r²SCAN, or by that fit one of over half its depth in a hybrid. No value is the fit's. A formation energy has the Fermi level at the same method's conduction edge, with the atoms at rest, counts O from ½O₂ and H from ½H₂, and has Kumagai and Oba's correction for a charge's images, as the mean over the cell's converged structures at that charge. The level is the Fermi level at which the lowest forms that were found at the two charges tie, wherever they lie in the cell. It's counted from that edge, so one in the gap is negative. Lengths, charges and harmonic wavenumbers are r²SCAN's. In, Ga and Zn count as bonded to O within 2.65, 2.35 and 2.5 Å, and to H within 2.45, 2.2 and 2.25. A bond to O is broken or made if it passes that by 0.15 Å on both sides.", "film's_making": "The film is modelled by 7 cubic, periodic and stoichiometric cells of 180 atoms, with no surface and no hydrogen of their own. A learned potential cooled each from a melt, at 30 K/ps from 1,900 to 700 K, at no pressure. Most compositions were cooled more slowly, but those like this one then tend to crystallise. 5 more of this film's cells were dropped for beginning to crystallise. r²SCAN relaxed the cells to zero pressure, though a cube keeps a shear stress of about 1 GPa, and aged them: it put a vacancy (neutral, and +2) or a proton at each O, or a hydride beside each metal atom, relaxed, undid that and relaxed again, and kept any form that was over 0.04 eV lower with no O–O or metal–metal bond. A wider search can still find lower ones. A sputtered or ALD film isn't made so, and its structure may differ.", "known_errors": "In six cells of different compositions, r²SCAN's search for the proton went on with more starts at every O and about 70% more hops, which lowered the lowest site in one, by 0.06 eV. An anneal by a learned potential, of 32 ps at up to 900 K, then led to a deeper site in two, by 0.12 and 0.18 eV (9 and 15% of the long-range barrier), or in all six, by up to 0.5, if changes that span the cell count. None of those cells was of lowered density. Some of a site's depth in a hybrid may be a gain of the film's that r²SCAN lacks. The remaining tests were of defects at single sites in such films. Forms in five compositions were relaxed again in cells eight times as large, in r²SCAN at the lower cutoff and with no new search. Some bare vacancies then gave their electrons to the band, and fell by 0.4 to 1.5 eV (30% of r²SCAN's gap or more), so the small cell can hold forms that a film wouldn't. They were all three neutral ones whose filled level lay within 0.3 eV of the conduction edge, three of 13 from there to 0.7, and seven of nine at +1 within 0.6, but none of 13 deeper forms. With electrons kept at the defect, 39 levels moved by 0.05 eV (root mean square; 4% of that gap), and 81 formation energies by 0.06, but 20 others, in which more than five atoms move over 0.5 Å, by 0.18 (15%). At the same structures, 16 r²SCAN levels differed in VASP by 0.04 eV, and 40 formation energies by 0.07 (root mean squares; 3 and 5% of the gap). From each method's conduction edge, 29 levels lay on average 0.57 eV higher in r²SCAN than in the RPA with G₀W₀'s edge, and 0.40 higher in HSE06 (19 and 14% of G₀W₀'s gap). DD-PBE0's and HISS's differed from the RPA's by 2 and 5% of it (root mean squares), though their gaps are 17% wider. Those tests were made before the hydroxyl was searched at −1. With about twice the starts its energy stayed within 0.05 eV at 17 of 24 sites, fell at six, by up to 0.3 eV (about 25% of r²SCAN's gap), and rose at one, by 0.4. A site then also starts from the whole cell's other minima, which lowered about one in eight, by a median of 0.3 eV and up to 1.2. Others may be missed by as much. In cells eight times as large, 20 forms with two electrons trapped beside one H were relaxed again too. Five of the nine whose filled level lay over r²SCAN's conduction edge or within 0.3 eV of it gave them to the band, but none of 11 deeper ones. With their electrons kept, their levels moved by 0.05 eV (root mean square; 3% of r²SCAN's gap). With the hydroxyl, 13 r²SCAN levels differed in VASP by 0.02 eV (2% of the gap), and 11 lay on average 0.57 eV over the RPA's, HSE06's 0.36 over, DD-PBE0's 0.04 under and HISS's 0.06 over (19, 12, 1 and 2% of G₀W₀'s gap). The correction for images puts its whole charge at the H, which by a model of two point charges lowers its level by about 0.02 eV.", "lab_check": "We found no measured thermodynamic level or formation energy of this defect in an amorphous film, so those and their trends with composition are unchecked. r²SCAN and HSE06 make H a shallow donor in crystalline ZnO, In₂O₃ and β-Ga₂O₃, as H or muonium is observed to be, while DD-PBE0 and HISS put its (+1/−1) level 0.3 eV under β-Ga₂O₃'s conduction edge. In dense amorphous InGaZnO₄ each method makes the lowest H⁺ stabler than the lowest H⁻ up to the conduction edge, in all eight cells, and in HSE06 no neutral atom was stable at any of 58 sites, as measured carriers and muons imply. A hydroxyl beside two trapped electrons, which was searched after that check, is stabler than the cell's lowest H⁺ at the edge in one of them in DD-PBE0 and HISS, and in none in r²SCAN or HSE06. With no bar set, H⁻'s filled level there (at the 50 or so sites where it stood out from the valence band) was on average 27% shallower in HSE06 than a measured state that grows with H but may be OH's, and 3 to 6% deeper in HISS and DD-PBE0. Five of hydrogen's harmonic wavenumbers in crystalline ZnO and In₂O₃ were 5.3% from measured ones in r²SCAN (root mean square, with the stretches' anharmonicity taken out), which just misses our bar of 5%. HSE06's gap of amorphous InGaZnO₄ is 21% under measured ones, and DD-PBE0's and HISS's are 8 to 9% over.", "cell": {"name": "cell 7", "atoms": "In72 O108", "side_Å": 13.59, "film's_density_g/cm³": 6.77, "defects_per_cm³": "4e+20"}, "table_in_r²SCAN": {"columns": "the O and its metals; and at its lowest minimum, H's distances to that O and to the next in Å, the furthest move of an atom of the film in Å, and the energy. Energies are in eV, over the table's lowest.", "rows": ["72 In4 0.984 1.91 0.3 0.91", "73 In4 0.985 1.73 0.8 0.73", "74 In4 0.967 2.62 1.1 1.09", "75 In3 0.989 2.16 0.6 1.09", "76 In4 1.032 1.55 0.6 0.93", "77 In3 1.049 1.48 0.4 0.33", "78 In4 0.974 2.41 0.3 1.05", "79 In3 0.980 2.14 0.5 0.74", "80 In4 0.971 2.19 0.6 0.73", "81 In3 1.019 1.57 0.6 0.61", "82 In3 1.018 1.70 0.7 0.96", "83 In4 0.976 2.06 0.9 0.41", "84 In3 1.009 1.67 0.3 0.26", "85 In4 1.030 1.58 0.4 2.28", "86 In3 0.980 2.03 0.4 0.51", "87 In3 0.978 2.11 0.3 0.58", "88 In4 0.977 2.00 0.7 0.90", "89 In4 0.971 2.17 0.2 1.25", "90 In4 1.052 1.48 1.4 0.74", "91 In4 0.973 2.04 0.8 1.51", "92 In4 0.980 1.91 0.9 1.12", "93 In4 1.013 1.66 1.2 1.18", "94 In3 1.008 1.60 0.6 1.24", "95 In3 0.975 1.96 1.0 0.41", "96 In3 0.994 1.80 0.4 0.17", "97 In4 1.017 1.61 1.0 0.89", "98 In4 1.026 1.59 0.5 0.89", "99 In3 1.009 1.59 0.6 1.24", "100 In4 0.984 1.95 0.6 2.01", "101 In4 0.988 1.93 0.6 1.38", "102 In3 0.990 2.00 0.3 0.85", "103 In4 1.021 1.56 0.7 1.35", "104 In4 1.025 1.54 0.5 1.38", "105 In4 0.981 2.03 0.5 1.24", "106 In3 0.980 2.10 0.5 1.01", "107 In3 0.967 2.24 1.6 0.69", "108 In4 0.983 2.08 0.7 1.00", "109 In4 0.996 1.70 0.8 0.94", "110 In4 1.028 1.52 0.5 0.23", "111 In4 0.977 2.29 0.5 1.44", "112 In4 0.971 2.56 1.4 0.92", "113 In3 1.040 1.48 0.2 0.58", "114 In3 0.975 2.46 0.7 1.18", "115 In4 1.005 1.74 0.5 0.80", "116 In3 0.974 2.34 0.5 0.72", "117 In3 0.988 1.77 1.1 0.77", "118 In3 1.008 1.64 0.3 0.92", "119 In3 1.022 1.55 0.6 0.56", "120 In4 0.993 1.82 0.5 1.08", "121 In4 0.997 1.70 0.4 1.30", "122 In4 0.967 2.60 1.8 0.58", "123 In3 1.004 1.59 0.9 0.36", "124 In3 1.025 1.58 0.3 1.04", "125 In3 0.980 1.98 0.2 0.99", "126 In4 0.979 1.81 0.6 1.61", "127 In3 0.981 1.74 0.8 0.89", "128 In3 1.027 1.53 1.3 0.90", "129 In4 0.997 1.74 0.6 1.18", "130 In4 1.009 1.64 0.7 1.52", "131 In4 0.983 2.06 0.5 1.41", "132 In3 1.002 1.66 0.8 0.74", "133 In4 0.978 2.33 1.6 1.16", "134 In3 0.975 2.42 0.4 1.05", "135 In4 0.969 2.35 0.7 1.04", "136 In4 1.006 1.69 0.5 1.45", "137 In3 0.986 1.73 1.1 0.52", "138 In4 0.985 2.00 0.4 0.99", "139 In3 0.972 2.60 0.5 0.55", "140 In3 0.977 2.37 0.4 0.77", "141 In4 0.984 1.89 0.5 1.21", "142 In3 0.974 2.20 0.6 0.38", "143 In4 1.021 1.57 0.8 0.90", "144 In4 1.027 1.60 0.9 1.00", "145 In4 1.006 1.65 0.4 1.56", "146 In4 1.027 1.60 0.9 1.85", "147 In3 0.979 2.11 0.5 0.25", "148 In3 0.992 1.92 1.1 0.64", "149 In4 0.990 1.67 0.5 1.31", "150 In4 1.006 1.70 0.4 1.12", "151 In4 0.980 1.92 0.7 0.87", "152 In3 0.980 2.08 0.9 0.53", "153 In4 0.972 2.21 0.3 0.88", "155 In4 1.015 1.59 0.6 1.01", "156 In4 0.975 2.09 0.7 1.33", "157 In3 0.966 2.50 1.6 0.00", "158 In3 0.977 2.27 0.3 0.85", "159 In3 0.970 2.33 0.2 0.94", "160 In3 0.974 2.22 0.1 0.83", "161 In3 0.970 2.68 0.3 0.95", "162 In4 0.972 2.36 0.8 1.59", "163 In4 0.988 1.95 0.6 1.22", "164 In3 1.028 1.57 1.6 0.38", "165 In4 0.970 2.46 0.7 1.16", "166 In4 0.981 2.13 0.6 1.28", "167 In4 0.975 2.07 0.4 0.86", "168 In3 0.982 2.39 0.5 0.87", "169 In4 0.981 1.89 1.7 1.04", "170 In3 1.008 1.68 0.6 0.50", "171 In4 1.019 1.65 0.9 0.72", "172 In4 1.020 1.65 0.5 1.47", "173 In3 1.020 1.62 0.4 0.27", "174 In4 1.004 1.66 0.7 1.46", "175 In4 1.005 1.55 1.1 1.73", "176 In4 0.974 2.07 0.5 1.59", "177 In4 0.987 1.79 0.6 0.99", "178 In4 0.981 1.92 0.4 0.58", "179 In4 1.044 1.46 0.8 0.54"], "mean_eV": 0.96, "standard_deviation_eV": 0.41, "mean_by_metals_eV": {"In3": "0.70 at 44 sites", "In4": "1.14 at 63 sites"}}, "O_on_which_no_minimum_was_kept": {"In4": 1}, "cell's_gap_eV": {"r²SCAN": 1.05, "HSE06": 2.04, "DD-PBE0": 2.67, "HISS": 3.0, "HSE06, relaxed": 2.14}, "lowest_at_charge_+1": [{"site": "O 157 (In3)", "its_metals_in_the_perfect_film_(and_how_many_O_each_has)": "In at 2.03 Å (4 O), In at 2.13 Å (6 O), In at 2.15 Å (5 O)", "hydrogen_is": "a hydroxyl", "hydrogen": [{"nearest_O_Å": 0.966, "next_O_Å": 2.5, "between_those_O_Å": 3.22, "nearest_O's_metals": "In at 2.22 Å (6 O), In at 2.30 Å (5 O), In at 2.44 Å (6 O)", "Bader_charge_e": 0.6}], "H's_wavenumbers_cm⁻¹": [3760, 718, 509], "film's_change": {"furthest_move": "In by 1.57 Å", "move_over_0.5_Å": "2 In and 9 O", "bonds_broken": "7 In–O", "bonds_made": "9 In–O"}, "atoms_within_3.5_Å_xyz": "H 0.00 0.00 0.00; O -0.71 0.60 0.25; O 2.07 -0.69 1.23; In -2.11 0.00 1.86; In 0.02 2.81 0.97; In -2.21 1.65 -1.15; O -1.21 -2.93 -0.06; In 2.94 -1.50 -0.43; O -0.73 -0.91 3.14; O -0.98 3.21 -0.78; O -0.18 -1.65 -3.06; O -1.22 2.03 2.57", "formation_energy_eV": {"r²SCAN": -1.88, "HSE06": -1.32, "DD-PBE0": -1.07, "HISS": -0.55, "HSE06, relaxed": -1.32}, "notes": ["Here or in a minimum beside it the film itself has relaxed for good, for which 0.05 eV, from the search, was added to every method's energy."]}, {"site": "O 157 (In3)", "its_metals_in_the_perfect_film_(and_how_many_O_each_has)": "In at 2.03 Å (4 O), In at 2.13 Å (6 O), In at 2.15 Å (5 O)", "hydrogen_is": "a hydroxyl", "hydrogen": [{"nearest_O_Å": 0.974, "next_O_Å": 2.05, "between_those_O_Å": 2.93, "nearest_O's_metals": "In at 2.19 Å (5 O), In at 2.31 Å (6 O), In at 2.47 Å (5 O)", "Bader_charge_e": 0.6}], "H's_wavenumbers_cm⁻¹": [3586, 919, 593], "film's_change": {"furthest_move": "O by 1.05 Å", "move_over_0.5_Å": "2 O and 2 In", "bonds_broken": "3 In–O", "bonds_made": "3 In–O"}, "atoms_within_3.5_Å_xyz": "H 0.00 0.00 0.00; O -0.86 0.46 0.06; O 1.61 -0.87 0.94; In -2.22 -0.87 1.15; In -0.37 2.63 0.68; In 2.52 -1.64 -0.73; O 1.46 2.24 1.63; O -1.64 -2.71 0.16; In -2.59 1.39 -1.44; O -1.11 -1.14 2.87; In 0.89 -2.04 2.61; O -1.46 2.06 2.37; O -1.42 2.99 -1.06; In 2.65 0.54 2.22", "formation_energy_eV": {"r²SCAN": -1.74, "HSE06": -1.43, "DD-PBE0": -1.17, "HISS": -0.98, "HSE06, relaxed": -1.44}}, {"site": "O 96 (In3)", "its_metals_in_the_perfect_film_(and_how_many_O_each_has)": "In at 2.07 Å (5 O), In at 2.08 Å (5 O), In at 2.22 Å (6 O)", "hydrogen_is": "a hydroxyl", "hydrogen": [{"nearest_O_Å": 0.993, "next_O_Å": 1.8, "between_those_O_Å": 2.75, "nearest_O's_metals": "In at 2.19 Å (5 O), In at 2.28 Å (6 O), In at 2.64 Å (6 O)", "Bader_charge_e": 0.61}], "H's_wavenumbers_cm⁻¹": [3206, 1101, 937], "film's_change": {"furthest_move": "In by 0.42 Å", "bonds_made": "1 In–O"}, "atoms_within_3.5_Å_xyz": "H 0.00 0.00 0.00; O 0.17 0.45 -0.87; O -0.78 -0.31 1.59; In -0.27 2.61 -0.32; In 1.94 -0.49 -1.77; In -2.71 0.27 0.70; O 1.94 -2.05 -0.43; In -1.12 -1.21 -2.47; O -1.81 2.15 1.05; O -2.74 -0.28 -1.33; In -0.57 1.53 2.74; O 0.88 2.74 1.51; O -0.79 -2.98 -1.30", "formation_energy_eV": {"r²SCAN": -1.71, "HSE06": -1.53, "DD-PBE0": -1.25, "HISS": -1.12, "HSE06, relaxed": -1.51}}, {"site": "O 110 (In4)", "its_metals_in_the_perfect_film_(and_how_many_O_each_has)": "In at 2.10 Å (5 O), In at 2.20 Å (5 O), In at 2.22 Å (6 O), In at 2.23 Å (6 O)", "hydrogen_is": "a hydroxyl", "hydrogen": [{"nearest_O_Å": 1.027, "next_O_Å": 1.52, "between_those_O_Å": 2.55, "nearest_O's_metals": "In at 2.14 Å (5 O), In at 2.28 Å (5 O), In at 2.34 Å (6 O)", "Bader_charge_e": 0.63}], "H's_wavenumbers_cm⁻¹": [2524, 1226, 1146], "film's_change": {"furthest_move": "O by 0.49 Å", "bonds_broken": "1 In–O"}, "atoms_within_3.5_Å_xyz": "H 0.00 0.00 0.00; O 0.34 0.30 0.92; O -0.55 -0.32 -1.38; In 1.92 1.68 0.55; In -1.14 1.92 1.54; In 1.66 -1.53 1.57; In 0.09 -2.28 -1.77; O 1.50 -2.48 -0.24; In -2.72 0.03 -1.10; O 1.54 2.17 -1.51; O -2.49 1.80 -0.02; O -0.30 -1.99 2.44; In -0.29 1.25 -2.89; O 3.14 -0.21 0.46; O 0.43 3.16 0.75", "formation_energy_eV": {"r²SCAN": -1.64, "HSE06": -1.5, "DD-PBE0": -1.23, "HISS": -1.13, "HSE06, relaxed": -1.48}}], "lowest_H⁻_at_charge_−1,_from_170_starts": [{"hydrogen_is": "H on metal", "hydrogen": [{"nearest_O_Å": 2.697, "its_metals": "In at 1.85 Å (5 O)", "Bader_charge_e": -0.47}], "H's_wavenumbers_cm⁻¹": [1365, 592, 541], "film's_change": {"furthest_move": "In by 0.83 Å", "move_over_0.5_Å": "1 In and 1 O", "bonds_broken": "1 In–O"}, "atoms_within_3.5_Å_xyz": "H 0.00 0.00 0.00; In 0.27 1.45 1.12; O -0.34 -2.24 -1.47; O 1.63 0.05 2.23; In -0.42 -0.58 -2.68; In -0.17 -2.73 0.48; O 1.35 2.52 -0.42; O 2.84 -0.11 -0.96; O -1.46 2.58 0.56; In 2.81 -1.03 0.90; O -0.98 0.95 2.84; O -2.25 0.30 -2.20; O -3.17 -0.44 0.82; O -1.04 -2.22 2.25; O 1.82 -2.79 1.03; O 0.49 1.24 -3.23", "formation_energy_eV": {"r²SCAN": 1.37, "HSE06": 1.23, "DD-PBE0": 0.95, "HISS": 0.79, "HSE06, relaxed": 1.18}}, {"hydrogen_is": "H on metal", "hydrogen": [{"nearest_O_Å": 2.819, "its_metals": "In at 1.78 Å (4 O)", "Bader_charge_e": -0.41}], "H's_wavenumbers_cm⁻¹": [1568, 622, 489], "film's_change": {"furthest_move": "O by 0.58 Å", "move_over_0.5_Å": "1 O", "bonds_broken": "2 In–O"}, "atoms_within_3.5_Å_xyz": "H 0.00 0.00 0.00; In -0.97 -1.14 0.96; O 0.15 0.34 -2.79; O -0.26 -0.46 2.83; O -1.86 -2.05 -0.89; In 1.73 -1.03 -2.13; O -2.90 0.32 -0.62; O 1.09 -2.61 -0.97; In -1.75 -0.41 -2.41; In 1.41 0.69 2.74; O 0.56 2.49 1.96; O 2.85 -0.36 1.62; O 2.70 0.87 -1.87; O -0.46 -3.12 1.29", "formation_energy_eV": {"r²SCAN": 1.38, "HSE06": 1.24, "DD-PBE0": 0.96, "HISS": 0.8, "HSE06, relaxed": 1.19}}], "level_(+1/−1)_with_H⁻_alone_at_−1,_from_the_conduction_edge_eV": {"r²SCAN": 1.62, "HSE06": 1.38, "DD-PBE0": 1.1, "HISS": 0.96, "HSE06, relaxed": 1.35}, "methods_agree_on_its_sign": true, "lowest_hydroxyls_beside_two_trapped_electrons_at_charge_−1,_from_349_starts": [{"hydrogen_is": "a hydroxyl", "hydrogen": [{"nearest_O_Å": 0.967, "next_O_Å": 2.26, "between_those_O_Å": 2.76, "nearest_O's_metals": "In at 2.28 Å (7 O), In at 2.35 Å (6 O), In at 2.58 Å (4 O)", "Bader_charge_e": 0.54}], "trapped_electrons": {"of_the_highest_filled_level": "In with 3 O has 19% (and gains 0.58 e), In with 4 O has 19% (and gains 0.50 e)", "closest_of_those_metals": "In–In at 2.75 Å, against 3.62 in the perfect film"}, "H's_wavenumbers_cm⁻¹": [3712, 830, 646], "film's_change": {"furthest_move": "O by 3.47 Å", "move_over_0.5_Å": "2 O and 1 In", "bonds_broken": "4 In–O", "bonds_made": "3 In–O"}, "atoms_within_3.5_Å_xyz": "H 0.00 0.00 0.00; O 0.57 0.13 -0.77; O 1.02 0.76 1.87; O -1.92 1.51 -0.06; In 2.57 -0.17 0.27; In -0.40 2.11 -1.60; In -0.55 2.22 1.51; O -2.42 -1.07 0.85; In -2.64 -0.24 -1.16; O -1.39 -2.14 -1.39; In -1.04 -2.67 0.68; In 0.62 -2.04 -2.18; O 2.07 -2.17 -0.59; O 0.57 3.12 -0.11; O 0.36 -2.31 2.29; O -1.55 0.75 -2.86", "formation_energy_eV": {"r²SCAN": 0.23, "HSE06": 0.3, "DD-PBE0": 0.0, "HISS": 0.18, "HSE06, relaxed": 0.22}, "notes": ["The film doesn't go back once this form is undone, but in r²SCAN stays 1.31 eV over where it began, which could hide a gain of its own."]}, {"hydrogen_is": "a hydroxyl", "hydrogen": [{"nearest_O_Å": 0.999, "next_O_Å": 1.6, "between_those_O_Å": 2.6, "nearest_O's_metals": "In at 2.20 Å (6 O), In at 2.24 Å (6 O), In at 2.28 Å (5 O)", "Bader_charge_e": 0.63}], "trapped_electrons": {"of_the_highest_filled_level": "In with 5 O has 19% (and gains 0.59 e), In with 5 O has 10% (and gains 0.26 e)", "closest_of_those_metals": "In–In at 2.92 Å, against 3.33 in the perfect film"}, "H's_wavenumbers_cm⁻¹": [2998, 1043, 1011], "film's_change": {"furthest_move": "O by 2.21 Å", "move_over_0.5_Å": "3 O and 3 In", "bonds_broken": "5 In–O", "bonds_made": "3 In–O"}, "atoms_within_3.5_Å_xyz": "H 0.00 0.00 0.00; O 0.84 0.07 0.54; O -1.45 -0.21 -0.66; In 0.45 -1.42 2.11; In -2.00 1.75 -0.20; In 2.58 -0.96 -0.43; O -1.45 -0.37 2.48; O 2.10 0.45 -2.08; In -2.51 -1.37 0.94; O -0.86 -2.78 0.97; O 1.29 -2.19 -1.73; In 1.41 2.38 -1.42; In 1.92 1.51 1.94; O 1.17 2.92 0.59; O -0.69 2.65 -1.66; O 1.99 -2.46 1.00; In 0.69 -0.78 -3.25", "formation_energy_eV": {"r²SCAN": 0.54, "HSE06": 0.49, "DD-PBE0": 0.22, "HISS": 0.4, "HSE06, relaxed": 0.41}, "notes": ["Here, in r²SCAN and HSE06, the highest filled level lies over the conduction edge or within 0.3 eV of it, so in a larger cell the band may take its electrons.", "The film doesn't go back once this form is undone, but in r²SCAN stays 1.13 eV over where it began, which could hide a gain of its own."]}, {"hydrogen_is": "a hydroxyl", "hydrogen": [{"nearest_O_Å": 1.012, "next_O_Å": 1.56, "between_those_O_Å": 2.56, "nearest_O's_metals": "In at 2.23 Å (6 O), In at 2.36 Å (3 O), In at 2.41 Å (5 O)", "Bader_charge_e": 0.61}], "trapped_electrons": {"of_the_highest_filled_level": "In with 3 O has 21% (and gains 0.65 e), In with 4 O has 16% (and gains 0.44 e)", "closest_of_those_metals": "In–In at 2.82 Å, against 3.83 in the perfect film"}, "H's_wavenumbers_cm⁻¹": [2793, 1221, 1036], "film's_change": {"furthest_move": "O by 1.36 Å", "move_over_0.5_Å": "4 O and 1 In", "bonds_broken": "4 In–O", "bonds_made": "5 In–O"}, "atoms_within_3.5_Å_xyz": "H 0.00 0.00 0.00; O 0.92 -0.26 -0.34; O -1.27 0.48 0.76; In 1.35 -1.39 1.53; In -2.18 1.02 -1.06; O -0.68 0.84 -2.56; In 2.17 1.74 -0.34; In 0.56 -0.88 -2.64; In -0.52 1.73 2.26; O 0.81 0.12 2.91; O -0.74 -2.04 2.16; O -0.90 -2.22 -2.01; In -2.58 -1.06 1.64; O 1.16 2.81 1.25", "formation_energy_eV": {"r²SCAN": 0.56, "HSE06": 0.52, "DD-PBE0": 0.23, "HISS": 0.4, "HSE06, relaxed": 0.46}, "notes": ["The film doesn't go back once this form is undone, but in r²SCAN stays 0.11 eV over where it began, which could hide a gain of its own."]}], "that_level_with_the_lower_of_H⁻_and_a_hydroxyl_beside_two_trapped_electrons_eV": {"r²SCAN": 1.05, "HSE06": 0.92, "DD-PBE0": 0.63, "HISS": 0.65, "HSE06, relaxed": 0.87}, "methods_agree_on_that_one's_sign": true, "notes": ["In the search, the defect was undone at 74 minima of charge +1, and gains of up to 0.05 eV were added back at 4 of all 311.", "Of the minima that the fit picked, 1 was converged and kept."], "run_times": ["rough r²SCAN relaxations of a search, in our DFT code, 62 runs (180 to 181 atoms): 52 to 623 s each on 8 vCPUs (AMD EPYC).", "r²SCAN single points at the search's sites, with the search for lower states, in our DFT code, 5 runs (181 atoms): 42 to 98 s each on one H200.", "r²SCAN single points at the search's sites, with the search for lower states, in our DFT code (181 atoms): 16 s on one H100.", "rough r²SCAN relaxations of a search, in our DFT code, 21 runs (181 atoms): 11 to 47 s each on one H200.", "rough r²SCAN relaxations of a search, in our DFT code (181 atoms): 37 s on one H100.", "r²SCAN relaxation and single point, in our DFT code, 8 runs (180 to 181 atoms): 13 to 18 s each on one H200.", "single points in HSE06, DD-PBE0, HISS, with the search for lower states, in our DFT code, 20 runs (180 to 181 atoms): 40 to 74 s each on one H200.", "HSE06 relaxation and single point, in our DFT code, 7 runs (181 atoms): 23 to 32 s each on one H200.", "HSE06 relaxation and single point, in our DFT code, 3 runs (180 to 181 atoms): 21 to 35 s each on one H100.", "single points in r²SCAN, HSE06, DD-PBE0, HISS, with the search for lower states, in our DFT code (180 atoms): 144 s on one H200.", "single points in HSE06, with the search for lower states, in our DFT code (180 atoms): 45 s on one H200.", "the whole cell's rough r²SCAN force constants, by finite differences, in our DFT code, 16 runs (181 atoms): 152 to 194 s each on one H200.", "r²SCAN saddle search and single point, in our DFT code, 12 runs (181 atoms): 13 to 20 s each on one H200.", "HSE06 saddle search and single point, in our DFT code, 12 runs (181 atoms): 32 to 81 s each on one H200.", "the whole cell's rough r²SCAN force constants, by finite differences, in our DFT code, 7 runs (181 atoms): 152 to 225 s each on one H100.", "the molecule H₂ in each method, in our DFT code (2 atoms): 69 s on one H200.", "r²SCAN saddle search and single point, in our DFT code, 5 runs (181 atoms): 287 to 629 s each on 8 vCPUs (AMD EPYC, Intel Xeon).", "single points in HSE06, DD-PBE0, HISS, with the search for lower states, in our DFT code, 7 runs (181 atoms): 43 to 68 s each on one H100.", "HSE06 saddle search and single point, in our DFT code, 5 runs (181 atoms): 32 to 61 s each on one H100.", "r²SCAN relaxation and single point, in our DFT code, 7 runs (180 to 181 atoms): 235 to 369 s each on 8 vCPUs (AMD EPYC, Intel Xeon).", "r²SCAN force constants by finite differences, in our DFT code, 6 runs (181 atoms): 10 to 22 s each on one H200.", "r²SCAN force constants by finite differences, in our DFT code (181 atoms): 22 s on one H100.", "r²SCAN force constants by finite differences, in our DFT code, 4 runs (181 atoms): 373 to 639 s each on 8 vCPUs (AMD EPYC, Intel Xeon).", "rough r²SCAN relaxations of a search, in our DFT code, 93 runs (180 to 181 atoms): 177 to 3,994 s each on 4 vCPUs (AMD EPYC, Intel Xeon).", "single points in HSE06, DD-PBE0, HISS, with the search for lower states, in our DFT code, 2 runs (181 atoms): 1,767 to 1,951 s each on 16 vCPUs (Intel Xeon).", "HSE06 relaxation and single point, in our DFT code, 2 runs (181 atoms): 534 to 973 s each on 16 vCPUs (AMD EPYC, Intel Xeon)."]}